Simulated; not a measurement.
{"material": "Im-3m Ta(110) on Pnma ZrGe(001)", "family": "joints between two conductors", "design": {"substrate": "ZrGe", "film": "Ta", "fit": 1}, "method": "One abrupt interface between two stoichiometric slabs in vacuum, at 0 K, with the film strained to the substrate. Indices are on the axes of each space group's standard setting. Each crystal was relaxed beforehand in r²SCAN+rVV10 in VASP. The learned potential PET-MAD ranked its faces and endings, and with D3 chose the arrangement, and but for magnetic metals and some other magnets set the film's thinning and inner displacements and each slab's far face, which DFT holds as they are. r²SCAN+rVV10 in our DFT code (PAW, 480 eV, dipole correction) relaxed up to 6 Å on each side of the interface, and the same atoms of each slab alone, for up to three pairs of endings. The values are those of the pair with the highest work of separation less the cost of its two cuts, which is the potential's less what the bare slabs gain in DFT.", "check_against_measurements": {"summary": "The works were compared with published values for 30 pairs. The 6 pairs of solid elements, whose values rest on estimated surface energies, were 0.27 J/m² off (root mean square), but the 24 of a metal on a carbide, nitride or boride, mostly measured as liquid drops and then raised by 28% (the median by which the solid metals' calculated surface energies exceed their liquids' measured surface tensions), were 1.3 J/m² too high on average, and their differences hardly beat predicting none (1.15 against 1.26 J/m²). The work functions of 41 faces, nearly all of elements, were 0.31 eV off, and 0.11 eV too low on average. Works between other compounds, and the distance, are unchecked. About a fifth of the library was added after this comparison: most of its magnets, ordered alloys and semimetals, every crystal of over 24 atoms, and those with Pr, Nd or a noble gas.", "properties": {"work of separation": {"bar": "missed, with an error in a change of 1.18 J/m², against a bar of 0.45 and 1.44 for predicting no change", "least_change_taken_as_resolved": "1.45 J/m²"}, "contact potential": {"bar": "missed, with an error in a change of 0.41 eV, against a bar of 0.30 and 0.82 for predicting no change", "least_change_taken_as_resolved": "0.45 eV"}}}, "warnings": ["Nothing tests how far the two crystals would react in time, or whether this interface could be grown. Other faces, endings or oxygen contents can give very different values."], "caution": "Some of these results are doubtful; see the notes after them.", "substrate": {"formula": "ZrGe", "space_group": "Pnma", "lattice_lengths_A": [7.081, 3.903, 5.399], "face": "(001)", "cells_in_the_ending": 1, "outer_planes_before_relaxing": "ZrGe, ZrGe at 1.2 Å, ZrGe at 2.8 Å", "on_the_relaxed_bare_face": "each element's outermost atom lies at a depth of 0.0 Å for Ge and 0.1 Å for Zr", "bare_work_function_eV": 3.76}, "film": {"formula": "Ta", "space_group": "Im-3m", "lattice_lengths_A": [3.294, 3.294, 3.294], "face": "(110)", "cells_in_the_ending": 1, "outer_planes_before_relaxing": "Ta, Ta at 2.3 Å", "note": "The lattice lengths are the unstrained crystal's, and the bare levels the strained film's.", "bare_work_function_eV": 5.0}, "fit": "11 cells of Ta(110) on 3 of ZrGe(001), with [1-12] along [1-10], in 82.9 Å² and 115 atoms; the film is strained by +0.8% and −2.5% in the plane and +1.2% along its normal", "values": {"work_of_separation_J_per_m2": 3.72, "shortest_distance_across_A": 2.61, "contact_potential_eV": 1.24}, "standard_errors": {}, "definitions": {"work_of_separation_J_per_m2": "The energy to part the interface into two relaxed slabs, with the film still strained.", "shortest_distance_across_A": "The shortest distance between an atom of the substrate and one of the film.", "contact_potential_eV": "The film's work function less the substrate's, on the bare faces that join."}, "search": ["the learned potential PET-MAD, with D3's dispersion, relaxed 32 placings, and has a work of separation of 3.88 J/m² for this one", "ZrGe ends, before relaxing and in one cell of its face, in ZrGe, ZrGe at 1.2 Å, ZrGe at 2.8 Å"], "other_endings": [], "bonding": "shortest distance across 2.61 Å (Ta–Ge, the film's atom first); contacts within 1.17 times their covalent radii and 0.7 Å of both atoms' shortest: Ta–Ge 24.1 per nm² at 2.61–3.36 Å, Ta–Zr 14.5 per nm² at 2.85–3.45 Å", "structure": {"cell_A": [[3.903, 7.081, 0.0], [-7.805, 7.081, 0.0], [0.0, 0.0, 38.4]], "symbols": "Zr Ge Ge Zr Zr Ge Ge Zr Zr Ge Ge Zr Zr Ge Ge Zr Zr Ge Ge Zr Zr Ge Ge Zr Zr Ge Ge Zr Zr Ge Ge Zr Zr Ge Ge Zr Zr Ge Ge Zr Zr Ge Ge Zr Zr Ge Ge Zr Zr Ge Ge Zr Zr Ge Ge Zr Zr Ge Ge Zr Ta Ta Ta Ta Ta Ta Ta Ta Ta Ta Ta Ta Ta Ta Ta Ta Ta Ta Ta Ta Ta Ta Ta Ta Ta Ta Ta Ta Ta Ta Ta Ta Ta Ta Ta Ta Ta Ta Ta Ta Ta Ta Ta Ta Ta Ta Ta Ta Ta Ta Ta Ta Ta Ta Ta", "substrate_atoms": 60, "positions_from_the_learned_potential_A": [[-2.92, 9.2, 7.58], [-0.97, 7.36, 7.5], [-0.97, 11.04, 8.1], [-2.92, 12.91, 8.68], [-0.97, 8.38, 10.12], [-2.93, 10.34, 10.16], [-6.83, 6.76, 11.27], [-4.88, 4.81, 11.37], [-2.93, 9.37, 12.78], [-0.98, 7.42, 12.9], [-0.98, 10.96, 13.96], [-2.93, 12.91, 14.07], [-1.01, 8.37, 15.46], [-2.96, 10.28, 15.75], [-6.78, 6.82, 16.63], [-4.88, 4.82, 16.75], [-2.86, 9.4, 18.56], [-0.77, 7.91, 19.64], [-0.87, 11.22, 19.48], [-2.99, 12.9, 19.18], [0.98, 2.12, 7.58], [-4.87, 7.36, 7.5], [-4.87, 11.04, 8.1], [0.98, 5.83, 8.68], [-4.88, 8.38, 10.12], [0.98, 3.26, 10.16], [0.98, 6.76, 11.27], [-4.88, 11.89, 11.37], [0.98, 2.29, 12.78], [-4.88, 7.42, 12.9], [-4.88, 10.96, 13.96], [0.98, 5.83, 14.07], [-4.87, 8.35, 15.45], [0.99, 3.18, 15.71], [0.9, 6.85, 16.64], [-4.91, 11.92, 16.81], [1.02, 2.17, 18.4], [-4.84, 7.67, 19.64], [-4.93, 10.97, 19.58], [0.89, 5.72, 19.19], [0.98, 9.2, 7.58], [2.93, 7.36, 7.5], [-0.97, 3.96, 8.1], [-2.92, 5.83, 8.68], [-0.97, 1.3, 10.12], [-2.93, 3.26, 10.16], [-2.92, 6.76, 11.27], [-0.97, 4.81, 11.37], [0.98, 9.37, 12.78], [2.93, 7.42, 12.9], [-0.98, 3.88, 13.96], [-2.93, 5.83, 14.07], [-0.98, 1.27, 15.49], [-2.94, 3.23, 15.57], [-2.94, 6.86, 16.66], [-0.98, 4.8, 16.7], [0.88, 9.42, 18.15], [2.82, 7.53, 18.51], [-1.03, 3.74, 19.32], [-2.69, 5.97, 19.15], [-0.39, 9.84, 30.9], [-4.48, 4.37, 28.66], [-0.4, 9.84, 26.28], [-4.48, 4.33, 23.93], [-0.45, 9.71, 21.58], [-4.65, 5.98, 30.9], [-4.83, 7.59, 28.66], [-4.66, 5.98, 26.28], [-4.84, 7.59, 23.94], [-4.7, 5.91, 21.63], [-2.52, 7.91, 30.9], [-2.71, 9.52, 28.66], [-2.53, 7.91, 26.28], [-2.72, 9.52, 23.89], [-2.65, 7.85, 21.58], [-7.13, 7.26, 30.9], [0.49, 1.79, 28.66], [-7.14, 7.27, 26.28], [0.51, 1.82, 23.87], [-7.08, 7.45, 21.53], [-5.01, 9.19, 30.9], [-5.19, 10.81, 28.66], [-5.01, 9.2, 26.28], [-5.18, 10.84, 23.94], [-4.97, 9.3, 21.66], [-2.88, 11.13, 30.9], [-3.06, 12.74, 28.66], [-2.88, 11.13, 26.28], [-3.06, 12.77, 23.89], [-2.86, 11.11, 21.53], [2.09, 8.55, 30.9], [-2.0, 3.08, 28.66], [2.08, 8.55, 26.28], [-1.99, 3.03, 23.84], [2.05, 8.5, 21.2], [0.32, 3.4, 30.9], [0.13, 5.01, 28.66], [0.31, 3.4, 26.28], [0.14, 4.97, 23.96], [0.42, 3.48, 21.52], [2.44, 5.33, 30.9], [2.26, 6.94, 28.66], [2.44, 5.34, 26.28], [2.25, 7.03, 23.91], [2.53, 5.5, 21.69], [-2.17, 4.69, 30.9], [-2.35, 6.3, 28.66], [-2.18, 4.69, 26.28], [-2.37, 6.26, 23.93], [-2.21, 4.54, 21.6], [-0.04, 6.62, 30.9], [-0.22, 8.23, 28.66], [-0.05, 6.62, 26.28], [-0.26, 8.22, 23.93], [-0.13, 6.54, 21.77]], "relaxed_positions_A": [[-2.92, 9.2, 7.58], [-0.97, 7.36, 7.5], [-0.97, 11.04, 8.1], [-2.92, 12.91, 8.68], [-0.97, 8.38, 10.12], [-2.93, 10.34, 10.16], [-6.83, 6.76, 11.27], [-4.88, 4.81, 11.37], [-2.93, 9.37, 12.78], [-0.98, 7.42, 12.9], [-0.98, 10.96, 13.96], [-2.93, 12.91, 14.07], [-1.01, 8.35, 15.48], [-2.95, 10.27, 15.74], [-6.81, 6.81, 16.65], [-4.89, 4.82, 16.74], [-2.87, 9.42, 18.57], [-0.78, 7.93, 19.63], [-0.89, 11.25, 19.48], [-3.01, 12.95, 19.23], [0.98, 2.12, 7.58], [-4.87, 7.36, 7.5], [-4.87, 11.04, 8.1], [0.98, 5.83, 8.68], [-4.88, 8.38, 10.12], [0.98, 3.26, 10.16], [0.98, 6.76, 11.27], [-4.88, 11.89, 11.37], [0.98, 2.29, 12.78], [-4.88, 7.42, 12.9], [-4.88, 10.96, 13.96], [0.98, 5.83, 14.07], [-4.88, 8.33, 15.48], [0.98, 3.18, 15.69], [0.91, 6.82, 16.64], [-4.91, 11.9, 16.81], [1.04, 2.2, 18.4], [-4.82, 7.72, 19.65], [-4.93, 11.0, 19.6], [0.87, 5.76, 19.21], [0.98, 9.2, 7.58], [2.93, 7.36, 7.5], [-0.97, 3.96, 8.1], [-2.92, 5.83, 8.68], [-0.97, 1.3, 10.12], [-2.93, 3.26, 10.16], [-2.92, 6.76, 11.27], [-0.97, 4.81, 11.37], [0.98, 9.37, 12.78], [2.93, 7.42, 12.9], [-0.98, 3.88, 13.96], [-2.93, 5.83, 14.07], [-0.99, 1.27, 15.46], [-2.94, 3.22, 15.57], [-2.95, 6.84, 16.68], [-0.99, 4.8, 16.7], [0.87, 9.44, 18.17], [2.82, 7.54, 18.39], [-1.02, 3.74, 19.3], [-2.67, 5.98, 19.18], [-0.37, 9.86, 30.93], [-4.45, 4.39, 28.69], [-0.37, 9.86, 26.31], [-4.45, 4.35, 23.96], [-0.44, 9.72, 21.6], [-4.62, 5.99, 30.93], [-4.81, 7.61, 28.69], [-4.63, 6.0, 26.31], [-4.82, 7.61, 23.99], [-4.68, 5.93, 21.65], [-2.5, 7.93, 30.93], [-2.68, 9.54, 28.69], [-2.5, 7.93, 26.31], [-2.68, 9.54, 23.94], [-2.63, 7.88, 21.61], [-7.11, 7.28, 30.93], [0.51, 1.81, 28.69], [-7.12, 7.28, 26.31], [0.54, 1.85, 23.92], [-7.03, 7.49, 21.57], [-4.98, 9.21, 30.93], [-5.16, 10.82, 28.69], [-4.99, 9.22, 26.31], [-5.15, 10.87, 23.99], [-4.94, 9.33, 21.7], [-2.85, 11.14, 30.93], [-3.03, 12.75, 28.69], [-2.86, 11.15, 26.31], [-3.03, 12.79, 23.94], [-2.84, 11.14, 21.56], [2.12, 8.57, 30.93], [-1.97, 3.1, 28.69], [2.11, 8.57, 26.31], [-1.98, 3.05, 23.86], [2.12, 8.5, 21.18], [0.34, 3.42, 30.93], [0.16, 5.03, 28.69], [0.33, 3.42, 26.31], [0.18, 4.99, 23.99], [0.46, 3.5, 21.52], [2.47, 5.35, 30.93], [2.29, 6.96, 28.69], [2.46, 5.35, 26.31], [2.28, 7.05, 23.96], [2.53, 5.57, 21.69], [-2.14, 4.71, 30.93], [-2.32, 6.32, 28.69], [-2.15, 4.71, 26.31], [-2.35, 6.26, 23.96], [-2.2, 4.5, 21.59], [-0.01, 6.64, 30.93], [-0.2, 8.25, 28.69], [-0.02, 6.64, 26.31], [-0.23, 8.22, 23.97], [-0.11, 6.55, 21.78]], "largest_force_eV_per_A": 0.043}, "notes_on_the_results": {"warnings": ["The joined cell has rearranged, moving an atom of Ge in ZrGe by 1.4 Å, and another search could end elsewhere."]}, "run_times": ["structure search with the learned potential PET-MAD and D3 (115 atoms): 257 s on 16 vCPUs (AMD EPYC).", "r²SCAN+rVV10 relaxation of a slab in our DFT code, 3 runs (55 to 115 atoms): 106 to 387 s each on 16 vCPUs (Intel Xeon).", "r²SCAN+rVV10 single point of a slab in our DFT code, 3 runs (55 to 115 atoms): 62 to 245 s each on 16 vCPUs (Intel Xeon)."]}